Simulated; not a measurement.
{"material": "amorphous SiO₂/largely crystalline HfO₂ with an oxide layer of 75% Lu and 25% Rb", "family": "dipole layers between amorphous silica and largely crystalline hafnia", "design": {"dopant": "Rb", "codopant": "Lu", "share": 75}, "added_cations_1e14_per_cm2": {"Lu": 5.44, "Rb": 1.81}, "method": "Learned potentials made this structure. NEP89 quenched the two films, and PET-MAD relaxed them, and then, with every mass set to 25 u, melted the middle of the stack at 5000 K, held it at 3200 K for 4.5 ps, cooled it to 1400 K in 9 ps and then to 100 K, and relaxed it. r²SCAN at 500 eV (PAW, Γ point, dipole correction) then relaxed it for up to 12 steps, towards 0.12 eV/Å. Atoms tagged 0 stayed where the potentials put them, and those tagged 2 moved as one body. The undoped stacks' and crystalline oxides' values were calculated beforehand in the DFT code, with the same PAW files. A threshold shift is the vacuum step of a blank, which is the same stack with a layer of HfO₂, less this stack's.", "check_against_measurements": "This method missed its check: for six elements, differences between mean shifts were 0.32 V off, where 0.25 was allowed and predicting no change gives 0.44. That supports a large change's direction, and not its size. The other quantities are unchecked. No measured shift was compared for Lu. No measured shift was compared for Rb.", "limits": "There is no silicon channel, gate metal or fixed charge, and the layer was put at the interface by hand. The potentials have no explicit long-range electrostatics. PET-MAD's energies favour large dipoles more than r²SCAN's do, so it probably exaggerates differences between layers. The slab's free faces can set its gap. The melt's height is fixed by an assumed volume for each oxide, which the added thickness mostly repeats.", "note": "This is one small glass. Its step scatters from glass to glass by 0.6 to 1.2 V, depending on the layer, so only the mean of many is a prediction. A state's shares are as the DFT code divides it among the atoms, and another division would give other shares.", "zero_of_the_shifts": "The blank only adds HfO₂ to HfO₂, which should shift nothing, yet its vacuum step lies 0.26 ± 0.05 V from that of the stack with no layer, for an unknown cause. So the zero of these shifts is unsure by about that much, and those from the blank were mostly more negative than the measured ones.", "threshold_shift_of_all_cells_V": {"mean": -0.663, "standard_error": 0.092, "cells": 127, "mean_from_the_stack_with_no_layer": -0.401}, "r2SCAN": {"vacuum_step_hafnia_less_silica_eV": -1.914, "slab_gap_eV": 3.461, "highest_filled_state_shares": {"O": 0.91, "Si": 0.04, "Hf": 0.0, "Lu": 0.04, "Rb": 0.0}, "lowest_empty_state_shares": {"O": 0.53, "Si": 0.0, "Hf": 0.34, "Lu": 0.12, "Rb": 0.0}, "threshold_shift_V": 0.824, "largest_force_left_eV_per_angstrom": 0.081, "dopants": {"Lu": {"effective_coordination_number": 5.26, "oxygen_bond_angstrom": 2.22, "share_of_its_oxygens_on_Si": 0.3, "share_of_its_oxygens_on_Hf": 0.74}, "Rb": {"effective_coordination_number": 7.0, "oxygen_bond_angstrom": 2.947, "share_of_its_oxygens_on_Si": 0.6, "share_of_its_oxygens_on_Hf": 0.53}}, "Si_O_Si_bridges": 43, "oxygens_on_one_Si": 10, "O_O_bonds": 0}, "structure_from_the_learned_potentials": {"cell_angstrom": [10.5, 10.5, 29.0], "elements": "O O O Si O O Si Si O O O O O O Si O O Si Si O O O Si O O Si Si Si Si O O O Si Si O O O O O O O O O Si O Si O O O O O O Si Si Si O Si O Si O Si O O Si O Si Si O O O O O O O Hf Hf O O O Hf O O O Hf O Hf Hf O O O O Hf O Hf O O Hf O Hf O Hf O O Hf O Hf O O O O O O Hf O O O O Hf Hf Hf O O O O O Hf O Hf O O O Hf Hf Hf O O Hf O Hf O O O O O O O Lu Lu O Lu Lu O O O O Lu Lu Rb O Rb O O", "tags": "010101000100110001111001111100000010100001110011001100111000000011110011212111122111122221111111211112222122122221112211222111121211211221221121111111111111111111", "positions_angstrom": [[1.491, 1.993, 8.665], [2.214, 4.13, 10.062], [9.067, 2.102, 5.16], [5.826, 5.233, 12.778], [9.126, 8.83, 7.317], [2.28, 5.723, 12.108], [10.117, 4.784, 8.041], [3.852, 3.66, 6.328], [1.049, 8.034, 7.384], [4.793, 8.414, 10.262], [8.272, 7.332, 5.317], [5.706, 0.946, 7.886], [7.158, 2.373, 9.437], [0.363, 10.098, 8.979], [5.2, 6.271, 6.943], [8.322, 10.027, 5.122], [3.523, 3.583, 7.889], [1.565, 0.56, 9.55], [1.942, 4.218, 11.629], [0.367, 4.021, 12.008], [8.659, 8.323, 12.166], [2.605, 4.09, 5.416], [10.39, 8.672, 8.32], [3.839, 0.794, 12.463], [9.163, 5.959, 11.495], [7.02, 2.77, 11.001], [4.769, 7.874, 11.836], [9.594, 4.453, 11.119], [1.323, 4.971, 5.791], [8.034, 4.657, 5.513], [4.728, 7.453, 5.937], [4.507, 6.543, 8.39], [7.152, 0.854, 8.638], [3.943, 8.838, 6.233], [2.47, 7.3, 9.883], [4.949, 4.838, 6.239], [10.034, 4.583, 9.594], [9.481, 3.463, 7.337], [6.614, 1.457, 5.441], [8.233, 0.871, 7.419], [0.058, 4.29, 5.051], [6.973, 10.256, 9.737], [2.732, 3.071, 12.438], [3.776, 7.849, 9.055], [1.112, 4.947, 7.419], [1.286, 8.006, 5.771], [1.3, 1.119, 11.117], [2.9, 10.221, 9.751], [4.82, 10.1, 5.806], [6.773, 6.34, 7.204], [8.509, 3.312, 11.417], [9.826, 7.809, 9.613], [9.26, 3.594, 5.72], [5.319, 1.043, 6.296], [2.818, 2.919, 9.144], [3.213, 8.102, 12.3], [2.35, 1.445, 12.335], [9.29, 6.03, 7.402], [9.034, 8.709, 5.693], [0.013, 8.662, 5.043], [8.076, 6.075, 6.32], [2.578, 8.879, 5.383], [1.52, 6.485, 5.294], [8.101, 0.973, 5.796], [7.026, 5.989, 13.508], [2.138, 7.219, 11.474], [9.636, 7.498, 11.197], [0.644, 7.708, 11.822], [3.565, 8.89, 7.812], [4.25, 2.17, 5.9], [5.768, 8.678, 12.76], [6.457, 1.486, 11.798], [6.832, 5.41, 23.25], [1.471, 1.14, 13.666], [4.12, 5.647, 23.35], [4.058, 8.258, 16.179], [10.148, 2.744, 18.598], [9.122, 0.328, 19.125], [9.077, 7.708, 18.591], [4.237, 1.744, 23.39], [8.144, 0.296, 23.392], [7.621, 9.557, 17.304], [7.622, 5.554, 17.765], [7.63, 7.5, 16.967], [1.759, 3.901, 15.291], [6.902, 7.338, 22.564], [1.338, 3.603, 21.781], [5.199, 7.36, 23.783], [10.418, 3.527, 23.37], [1.492, 6.961, 20.09], [4.183, 6.512, 18.968], [0.532, 3.651, 16.868], [7.554, 4.101, 20.011], [8.092, 0.612, 16.018], [5.095, 3.522, 19.578], [5.415, 4.593, 16.855], [9.495, 9.118, 23.185], [0.479, 5.352, 17.979], [2.313, 5.667, 18.861], [3.194, 6.478, 15.979], [7.993, 9.224, 19.361], [7.961, 8.095, 23.957], [8.247, 6.22, 21.419], [9.11, 5.147, 22.944], [5.627, 1.994, 21.957], [2.439, 1.126, 15.374], [2.651, 2.154, 22.308], [4.83, 5.434, 21.535], [3.955, 9.088, 17.947], [2.266, 5.06, 22.787], [2.915, 0.036, 23.549], [8.419, 9.051, 21.475], [6.322, 3.916, 21.802], [7.856, 9.917, 14.474], [3.36, 9.314, 21.15], [2.238, 4.039, 20.032], [10.194, 6.807, 23.43], [4.11, 8.974, 23.02], [3.637, 4.488, 15.681], [7.45, 8.097, 13.787], [4.568, 3.694, 23.865], [5.428, 0.055, 23.51], [7.955, 3.334, 22.848], [8.05, 1.512, 21.086], [2.086, 0.816, 19.822], [5.748, 5.181, 18.73], [3.111, 9.791, 15.393], [9.322, 1.839, 22.727], [8.602, 7.341, 15.332], [0.142, 0.39, 23.337], [6.471, 7.652, 19.071], [8.33, 2.28, 19.226], [6.764, 0.154, 21.884], [4.77, 8.676, 19.662], [10.015, 0.817, 16.333], [2.813, 7.388, 23.246], [1.624, 0.258, 21.816], [2.952, 4.133, 17.603], [1.23, 6.865, 22.038], [5.735, 8.808, 21.617], [0.241, 1.871, 21.282], [10.453, 5.118, 21.299], [0.772, 8.834, 22.153], [6.235, 10.263, 19.781], [7.454, 2.173, 17.47], [3.988, 2.296, 15.233], [9.223, 5.765, 19.449], [7.348, 3.838, 16.038], [7.025, 2.1, 14.843], [5.314, 2.239, 13.485], [0.504, 0.72, 18.346], [6.093, 3.939, 11.766], [9.416, 3.982, 15.911], [3.927, 2.152, 9.995], [5.022, 6.275, 11.834], [3.306, 2.498, 19.01], [4.849, 0.332, 10.459], [0.235, 6.054, 14.301], [4.941, 4.462, 13.952], [9.262, 0.556, 12.268], [5.961, 7.856, 15.772], [1.922, 1.816, 17.21]]}, "structure_after_r2SCAN": {"cell_angstrom": [10.5, 10.5, 29.0], "elements": "O O O Si O O Si Si O O O O O O Si O O Si Si O O O Si O O Si Si Si Si O O O Si Si O O O O O O O O O Si O Si O O O O O O Si Si Si O Si O Si O Si O O Si O Si Si O O O O O O O Hf Hf O O O Hf O O O Hf O Hf Hf O O O O Hf O Hf O O Hf O Hf O Hf O O Hf O Hf O O O O O O Hf O O O O Hf Hf Hf O O O O O Hf O Hf O O O Hf Hf Hf O O Hf O Hf O O O O O O O Lu Lu O Lu Lu O O O O Lu Lu Rb O Rb O O", "tags": "010101000100110001111001111100000010100001110011001100111000000011110011212111122111122221111111211112222122122221112211222111121211211221221121111111111111111111", "positions_angstrom": [[1.491, 1.993, 8.665], [2.204, 4.14, 10.05], [9.067, 2.102, 5.16], [5.784, 5.245, 12.715], [9.126, 8.83, 7.317], [2.223, 5.736, 12.098], [10.117, 4.784, 8.041], [3.852, 3.66, 6.328], [1.049, 8.034, 7.384], [4.77, 8.42, 10.23], [8.272, 7.332, 5.317], [5.706, 0.946, 7.886], [7.169, 2.381, 9.413], [0.348, 10.097, 8.976], [5.2, 6.271, 6.943], [8.322, 10.027, 5.122], [3.523, 3.583, 7.889], [1.549, 0.559, 9.534], [1.917, 4.226, 11.613], [0.352, 3.981, 11.992], [8.637, 8.366, 12.085], [2.605, 4.09, 5.416], [10.39, 8.672, 8.32], [3.778, 0.785, 12.436], [9.203, 5.978, 11.512], [6.997, 2.795, 10.966], [4.728, 7.88, 11.792], [9.585, 4.463, 11.122], [1.323, 4.971, 5.791], [8.034, 4.657, 5.513], [4.728, 7.453, 5.937], [4.507, 6.543, 8.39], [7.152, 0.854, 8.638], [3.943, 8.838, 6.233], [2.452, 7.305, 9.874], [4.949, 4.838, 6.239], [10.019, 4.584, 9.595], [9.481, 3.463, 7.337], [6.614, 1.457, 5.441], [8.233, 0.871, 7.419], [0.058, 4.29, 5.051], [6.968, 10.252, 9.73], [2.73, 3.076, 12.41], [3.757, 7.839, 9.038], [1.112, 4.947, 7.419], [1.286, 8.006, 5.771], [1.262, 1.125, 11.088], [2.885, 10.229, 9.74], [4.82, 10.1, 5.806], [6.773, 6.34, 7.204], [8.467, 3.354, 11.421], [9.839, 7.782, 9.589], [9.26, 3.594, 5.72], [5.319, 1.043, 6.296], [2.813, 2.925, 9.142], [3.19, 8.106, 12.292], [2.301, 1.454, 12.299], [9.29, 6.03, 7.402], [9.034, 8.709, 5.693], [0.013, 8.662, 5.043], [8.076, 6.075, 6.32], [2.578, 8.879, 5.383], [1.52, 6.485, 5.294], [8.101, 0.973, 5.796], [6.996, 5.999, 13.421], [2.11, 7.235, 11.462], [9.641, 7.517, 11.173], [0.634, 7.766, 11.812], [3.565, 8.89, 7.812], [4.25, 2.17, 5.9], [5.725, 8.701, 12.693], [6.426, 1.515, 11.76], [6.462, 5.358, 23.083], [1.404, 1.178, 13.623], [3.75, 5.595, 23.183], [3.948, 8.229, 15.97], [9.947, 2.721, 18.432], [8.865, 0.298, 18.999], [8.829, 7.725, 18.467], [3.867, 1.692, 23.223], [7.774, 0.243, 23.225], [7.351, 9.537, 17.161], [7.455, 5.545, 17.607], [7.486, 7.485, 16.8], [1.626, 3.858, 15.174], [6.532, 7.285, 22.397], [0.968, 3.551, 21.614], [4.828, 7.308, 23.616], [10.048, 3.475, 23.202], [1.065, 6.858, 19.905], [3.877, 6.495, 18.859], [0.306, 3.599, 16.68], [7.303, 4.076, 19.834], [7.863, 0.622, 15.909], [4.844, 3.577, 19.507], [5.215, 4.63, 16.785], [9.124, 9.065, 23.018], [0.248, 5.318, 17.759], [2.031, 5.603, 18.723], [3.05, 6.472, 15.76], [7.677, 9.22, 19.204], [7.59, 8.043, 23.79], [7.877, 6.168, 21.252], [8.74, 5.095, 22.777], [5.257, 1.942, 21.79], [2.418, 1.132, 15.29], [2.281, 2.101, 22.141], [4.46, 5.382, 21.368], [3.782, 9.034, 17.744], [1.896, 5.007, 22.62], [2.545, -0.016, 23.382], [8.049, 8.998, 21.308], [5.952, 3.863, 21.635], [7.738, 9.925, 14.367], [2.988, 9.218, 20.974], [1.926, 3.984, 19.89], [9.823, 6.755, 23.263], [3.74, 8.922, 22.852], [3.49, 4.477, 15.584], [7.414, 8.11, 13.667], [4.197, 3.642, 23.698], [5.058, 0.002, 23.343], [7.585, 3.282, 22.681], [7.676, 1.463, 20.919], [1.8, 0.805, 19.7], [5.567, 5.235, 18.637], [3.082, 9.8, 15.202], [8.951, 1.787, 22.56], [8.551, 7.388, 15.235], [-0.228, 0.337, 23.17], [6.195, 7.53, 18.966], [8.131, 2.279, 19.111], [6.394, 0.102, 21.717], [4.443, 8.545, 19.503], [9.771, 0.846, 16.215], [2.443, 7.335, 23.078], [1.254, 0.205, 21.649], [2.744, 4.109, 17.488], [0.86, 6.812, 21.871], [5.365, 8.756, 21.45], [-0.148, 1.831, 21.097], [10.091, 5.054, 21.146], [0.402, 8.781, 21.986], [5.902, 10.179, 19.613], [7.256, 2.193, 17.366], [3.94, 2.329, 15.19], [9.001, 5.77, 19.284], [7.152, 3.859, 15.921], [6.878, 2.103, 14.735], [5.198, 2.285, 13.368], [0.25, 0.68, 18.184], [6.043, 3.962, 11.695], [9.22, 3.977, 15.711], [3.923, 2.165, 9.997], [4.964, 6.282, 11.78], [3.071, 2.478, 18.902], [4.847, 0.329, 10.43], [0.25, 6.174, 14.317], [4.907, 4.487, 13.901], [9.251, 0.633, 12.311], [5.847, 7.801, 15.595], [1.76, 1.738, 17.085]]}, "run_times": ["melt and quench of 2 cells with the learned potential PET-MAD, 64 runs (162 atoms): 2,003 to 5,338 s each on 4 vCPUs (AMD EPYC, Intel Xeon).", "r²SCAN relaxation, 128 runs (162 atoms): 145 to 901 s each on 16 vCPUs (AMD EPYC, Intel Xeon).", "HSE06 single point, 4 runs (162 atoms): 586 to 920 s each on 16 vCPUs (AMD EPYC, Intel Xeon)."]}